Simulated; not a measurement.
{"formula": "CoSb3", "space_group": "Im-3", "property": "the electronic and static permittivities, Born charges and optical vibrations at Γ", "method": {"name": "the dielectric response, starting from the crystal as relaxed in r²SCAN+rVV10", "program": "our DFT code", "as_run": ["Our DFT code calculated the response to a field by perturbation theory in r²SCAN, and the vibrations at Γ from displacements in r²SCAN+rVV10, for the relaxed crystal."], "in_general": "Perturbation theory gives the electronic permittivity and, except in most magnets, the Born charges. Where it can't take the ground state's functional, another stands in. Harmonic vibrations give the ions' part. Against measurements, r²SCAN's electronic permittivity was typically 5% off (HSE06's 2%), at worst 31% high or 66% low, and the top frequency 3%. Across 120 crystals, r²SCAN's static permittivity was typically 4% off below 20, and 21% above. Our DFT code gives the electrons' response and force constants. A repeat uses VASP. Our own scripts take slopes where runs give only forces or Berry phases, impose symmetry and sum rules, find the modes, and apply Gonze and Lee's formulas.", "caveats": ["In our tests r²SCAN's ε∞ was 7% above measurement in GaAs, but 29% in Cu₂O, whose band edge has d states."]}, "notes": ["Our DFT code calculated the response to a field by perturbation theory in r²SCAN, and the vibrations at Γ from displacements in r²SCAN+rVV10, for the relaxed crystal."], "caution": "Some of these results are doubtful; see the notes after them.", "structure": {"cell": {"a": 9.02}, "sites": [["Co", "8c", 0.25, 0.25, 0.25], ["Sb", "24g", 0, 0.1586, 0.3339]], "relaxed_in": "r²SCAN+rVV10", "starting_structure": "a measured one from the Crystallography Open Database"}, "values": {"electronic_permittivity": null, "static_permittivity": null, "refractive_index": null, "birefringence": null, "lowest_optical_vibration_at_Γ_in_cm⁻¹": null, "highest_vibration_at_Γ_without_the_longitudinal_shift_in_cm⁻¹": null, "highest_vibration_at_Γ_with_the_longitudinal_shift_in_cm⁻¹": null}, "notes_on_the_results": {"notes": ["This tool's values are printed only as calculated, and are too unsure to count as results. The response to a field didn't converge with the k-points. Our DFT code puts the error of ε∞ at 2.6.", "Electronic permittivity ε∞, with the ions held: 26.24. Well below the gap and above the vibrations, the mean gives a refractive index of 5.122. In r²SCAN, whose gaps are usually too narrow, the least direct gap is only 0.48 eV, so the index and the figures that follow from it may be too large. In our tests r²SCAN's ε∞ was 7% above measurement in GaAs, but 29% in Cu₂O, whose band edge has d states.", "Born charges in e, as means over directions: Co −5.92 (principal values −6.40, −6.40 and −4.97), Sb +1.97 (principal values +1.59, +1.61 and +2.73).", "Static permittivity, with the ions free and the cell held: 33.5. Of the 7.25 that the ions add to the mean, 2.94 comes from the vibration at 248 cm⁻¹ (kinetic energy 87% Co and 13% Sb), 1.63 from that at 123 cm⁻¹ (90% Sb) and 1.48 from that at 274 cm⁻¹ (85% Co and 15% Sb). The polar vibrations' mean frequency, weighted by what each adds and taken over inverse squares, is 190 cm⁻¹. That leaves out those under 123 cm⁻¹, which together add only 0.09.", "Optical vibrations at Γ, without the longitudinal shift, run from 82 to 274 cm⁻¹, and number 45. The lowest one's kinetic energy is 98% Sb, and the highest one's 85% Co and 15% Sb. With the field that a long polar wave brings, the highest frequency in any direction is 288 cm⁻¹."], "on_the_method": {"caveats": ["This tool's values are printed only as calculated, and are too unsure to count as results.", "In r²SCAN, whose gaps are usually too narrow, the least direct gap is only 0.48 eV, so the index and the figures that follow from it may be too large."]}}, "run_times": {"this_calculation": ["Our DFT code, r²SCAN+rVV10 finite-difference Γ-point phonons with their ground state (16 atoms, 5×5×5 k-mesh): 6.3 min on 16 vCPUs (AMD EPYC).", "Our DFT code, r²SCAN DFPT permittivity and Born charges with their ground state, 2 runs (16 atoms): 3.3 min (5×5×5 k-mesh, 10×10×10 k-mesh for the field's response in a reduced basis) and 7.1 min (8×8×8 k-mesh, 12×12×12 k-mesh for the field's response in a reduced basis) on 16 vCPUs (AMD EPYC).", "Together these used 4.5 vCPU-hours."]}}